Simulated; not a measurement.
{"formula": "NaLiPbF6", "space_group": "P-31c", "property": "effective masses", "method": {"name": "r²SCAN without spin–orbit coupling or phonons, as the bare bands' conductivity masses, averaged over each edge's carriers at 300 K", "program": "The DFT code and BoltzTraP2 26.3.1", "known_error": "We have no test on bands as narrow as its holes', whose masses depend strongly on the functional, and whose real carriers often hop as small polarons, while in our tests the electrons' masses of 12 semiconductors were 8% off HSE06's."}, "notes": ["A carrier's mass is the harmonic mean over directions.", "The distance to the next band is the least at one k-point, among the states within 0.1 eV of the edge.", "Coordinates of k are in the reciprocal axes of the conventional cell.", "The remaining notes are on the crystal's structure and ground state.", "The gap of a halide in r²SCAN is typically 25 to 35% too narrow, by our tests."], "structure": {"cell": {"a": 5.356, "c": 9.72}, "sites": [["Na", "2b", 0, 0, 0], ["Li", "2c", "1/3", "2/3", 0.25], ["Pb", "2d", "2/3", "1/3", 0.25], ["F", "12i", 0.0068, 0.3579, 0.1363]], "relaxed_in": "r²SCAN", "starting_structure": "a calculated one from the Alexandria database"}, "values": {"electron_mass_mₑ": 1.1, "electron_masses_by_direction_mₑ": {"in the ab plane": 1.0, "along c": 1.2}, "electron_density_of_states_mass_mₑ": 1.0, "effective_density_of_conduction_states_at_300_K_per_cm3": 2.7e+19, "conduction_bottom_at": "Γ", "distance_to_the_next_conduction_band_eV": 0.39, "hole_mass_mₑ": 21, "hole_masses_by_direction_mₑ": {"in the ab plane": 31, "along c": 12}, "hole_density_of_states_mass_mₑ": 31, "effective_density_of_valence_states_at_300_K_per_cm3": 4.3e+21, "valence_top_at": "near k = (0.29, 0.29, 0.5)", "distance_to_the_next_valence_band_eV": 0.0}, "ground_state": {"method": "r²SCAN", "program": "dft", "energy_above_hull_meV_per_atom": 22, "magnetic_order": "none"}, "run_times": {"this_property": ["r²SCAN single point with band energies, 3 runs (18 atoms, 48 k-points): from 9 s (bands at 1 k-point) to 17 s (bands at 31 k-points) on 4 vCPUs (Intel Xeon), summing to 39 s.", "r²SCAN single point with band energies, 3 runs (18 atoms, 48 k-points): from 12 s to 30 s (both of those: bands at 320 k-points) on 16 vCPUs (Intel Xeon), summing to 55 s.", "BoltzTraP2, band interpolation and Boltzmann transport (18 atoms, 16 bands, 207 irreducible k-points): 8 s on 4 vCPUs (AMD EPYC).", "Together these used 18 vCPU-minutes."]}}